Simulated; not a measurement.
{"formula": "BaSi", "space_group": "Cmcm", "property": "surface energy and work function", "of": {"face": "(0 0 1)", "termination": "BaSi, with BaSi at 2.07 Å beneath it as cut"}, "method": {"name": "r²SCAN on a slab", "program": "dft", "known_error": "In our r²SCAN tests, work functions were 0.2 eV too low on average and up to 0.7 (37 faces of 16 crystals), and five elements' mean surface energies within 21% of measurement; compounds' are untested."}, "notes": ["Those differ slightly, which adds to the error of any difference between the runs, and can by itself fail a check.", "The surface stress is rough: in our test on one face of a metal, it went from 0.8 to 1.9 N/m with the mesh and the thickness.", "The cut breaks 16.4 Ba–Ba (3.94 to 4.22 Å), 13.1 Ba–Si (3.42 Å) and 3.3 Si–Si (2.49 Å) bonds per nm², for the two new faces together.", "The slab is bare and stoichiometric. A learned potential (PET-OMat) chose its cut and starting positions, from which r²SCAN relaxed it. A reconstruction may have been missed, and no other thickness was tried."], "caution": "The crystal's structure or ground state is in some doubt; see the notes after the results.", "structure": {"cell": {"a": 5.063, "b": 12.053, "c": 4.146}, "sites": [["Ba", "4c", 0, 0.1392, 0.25], ["Si", "4c", 0, 0.4425, 0.25]], "relaxed_in": "r²SCAN", "starting_structure": "a measured one from the Crystallography Open Database", "slab": {"atoms": 16, "thickness_A": 16.6, "surface_cell": {"a": 5.06, "b": 6.54, "gamma": 67.2}}}, "values": {"surface_energy_J_per_m2": 0.51, "work_function_eV": 2.33, "tensile_surface_stress_averaged_over_directions_N_per_m": 0.9, "outer_atoms_move_out_from_slab_middle_A": {"Ba": 0.33, "Si": -0.12}}, "ground_state": {"method": "r²SCAN", "program": "dft", "energy_above_hull_meV_per_atom": 0, "magnetic_order": "none"}, "notes_on_the_results": {"notes": ["Another cut of this face gives 0.58 J/m².", "The remaining notes are on the crystal's structure and ground state.", "Learned potentials relaxed some other structures of this formula and put them higher, and DFT didn't calculate them, so one may still be lower."]}, "run_times": {"this_property": ["The learned potential PET-OMat, first guess at the structure, which DFT may not use (4 atoms): 9 s on 4 vCPUs (AMD EPYC).", "The learned potential PET-OMat, screening and relaxations of candidate slabs, 3 runs (at most 112 atoms): from 17 s (1 face) to 69 s (12 faces) on 16 vCPUs, summing to 1.9 min.", "r²SCAN relaxation in a fixed cell, 4 runs (cell with vacuum, 4 steps): from 10 s (12 atoms, 54 k-points) to 67 s (32 atoms, 24 k-points) on 16 vCPUs, summing to 1.8 min.", "r²SCAN single point, 2 runs (12 atoms, cell with vacuum): 14 s (154 k-points) and 14 s (126 k-points) on 16 vCPUs (AMD EPYC).", "r²SCAN single point, 3 runs (4 atoms): from 23 s (1,936 k-points) to 24 s (1,694 k-points) on 4 vCPUs (AMD EPYC), summing to 70 s.", "r²SCAN single point, 3 runs: from 18 s (16 atoms, 121 k-points, cell with vacuum) to 60 s (32 atoms, 54 k-points, cell with vacuum) on 16 vCPUs (AMD EPYC), summing to 98 s.", "r²SCAN single point with band energies (32 atoms, 54 k-points, bands at 17 k-points, cell with vacuum): 91 s on 16 vCPUs (AMD EPYC).", "Together these used 2.0 vCPU-hours.", "These runs were for 4 cuts of its faces together."]}}